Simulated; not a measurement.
{"formula": "La4Cu2N", "space_group": "I4/mmm", "property": "optical response and colour of a metal", "method": {"name": "r²SCAN", "program": "dft", "known_error": "In our tests on 21 metals, its reflectance near 633 nm missed the measured one by 4 percentage points in the median, but by 19 to 28 in copper, TiN and AuAl₂, and in an earlier test by 38 in VN."}, "notes": ["The spectrum is that of independent particles, without local fields or spin–orbit coupling. The free electrons' damping isn't calculated, but taken as 0.1 eV. The transitions between bands are smeared by 0.1 eV, and their lifetimes, which would smooth peaks and dips, are left out.", "A reflectance is a flat surface's at normal incidence, and the colour is that of its mirror reflection in daylight. They and ε are means over polarisations. The film is free-standing and has that mean ε, and the sunlight is AM1.5G. The sphere is far smaller than the wavelength, and a value for a range is a mean over photon energy.", "r²SCAN puts the filled d bands of Cu too high, so any transitions from them begin too low, in a true metal by some tenths of an eV. r²SCAN misplaces the f levels of La, so the transitions from or to them are unreliable.", "The lowest plasmon is taken as the first energy at which ε₁ rises through zero with an ε₂ under 2, or under 5 if that zero is sharp. The strongest peak of energy loss can lie far higher. Over 8 eV ε₁ often grazes zero, so the plasmon can be many eV wide, and another zero could have counted. Its energy hasn't been tested against measurement."], "values": {"unscreened_plasma_energy_of_free_electrons_eV": 3.13, "least_unscreened_plasma_energy_over_polarisations_eV": 1.79, "polarisation_of_plasmon_and_onset": "across c", "lowest_plasmon_eV": 11.15, "interband_onset_eV": null, "reflectance_percent": {"450 nm": 47, "550 nm": 54, "633 nm": 50, "650 nm": 50}, "permittivity_at_633_nm": {"ε1": 0.83, "ε2": 16}, "interband_ε2": {"0.5 eV": 42, "0.75 eV": 24, "1 eV": 23, "1.25 eV": 16, "1.5 eV": 14, "2 eV": 16, "3 eV": 8.3, "5 eV": 6.2}, "colour_CIELAB": {"L*": 78, "a*": -4, "b*": 6, "C*": 7}, "sunlight_absorbed_by_an_opaque_piece_percent": 47, "daylight_through_a_10_nm_film_percent": 30, "width_of_hyperbolic_range_eV": 0.0, "absorption_of_a_small_sphere_in_water_um2_per_um3": {"400 to 700 nm": 23, "700 to 1350 nm": 7.9}, "mean_interband_ε2_from_800_to_2500_nm": 22}, "structure": {"cell": {"a": 5.092, "c": 14.132}, "sites": [["La", "4c", 0, 0.5, 0], ["La", "4e", 0, 0, 0.1836], ["Cu", "4e", 0, 0, 0.3825], ["N", "2a", 0, 0, 0]], "relaxed_in": "r²SCAN", "starting_structure": "a calculated one from the Alexandria database"}, "ground_state": {"method": "r²SCAN", "program": "dft", "energy_above_hull_meV_per_atom": 68, "magnetic_order": "none"}, "notes_on_the_results": {"notes": ["The free electrons' plasma energy is 3.13 eV (3.6 across c and 1.8 along c). The plasmon is given for light polarised across c, where the crystal conducts best. That polarisation's ε₁ first rises through zero at 1.40 eV, but with an ε₂ of 14 that is too damped to count as a plasmon. The lowest zero that is sharp, or has little loss, is the plasmon at 11.15 eV.", "For light polarised across c, the ε₂ of the transitions between bands is already over 1 at 0.3 eV, the lowest energy that is looked at, so no onset is given. A clear window, in which it stays under 1 just above the plasmon, is looked for only where the plasmon lies under 5 eV.", "At 633 nm, by axis, ε is −1.8 + 17i across c and 6.0 + 15i along c. Depending on the polarisation, it reflects 53% across c and 45% along c, a contrast of 8 points.", "The absorption of a small sphere of it in water has no strong, clear peak between 0.5 and 5 eV, but rises to 68 μm² per μm³ by 5 eV. The sphere's plasmon needs ε₁ near −3.5 and a small ε₂.", "From 1.77 eV to 2.54 eV, ε₁ is negative for one polarisation and positive for another, and that is the widest of several such stretches. But to count as hyperbolic it has to be larger in size than ε₂ in both, and no such range is 0.05 eV wide. Within that stretch it comes nearest at 2.13 eV, where ε is −4.1 + 15i across c and 4.7 + 18i along c.", "The remaining notes are on the crystal's structure and ground state.", "Another structure of this formula, one from Alexandria in space group C2/m, lies 34 meV per atom below the crystal."]}, "run_times": {"this_property": ["r²SCAN single point with independent-particle optics (7 atoms, 392 k-points, 196-point k-mesh for the optics, 144 bands, k·p interpolation between the k-points): 85 s on 4 vCPUs (Intel Xeon)."]}}